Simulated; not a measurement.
{"formula": "Sr4MgSi2N6", "space_group": "Fddd", "property": "Seebeck coefficient against doping and temperature", "of": {"carriers": "holes"}, "method": {"name": "Boltzmann equation at a constant relaxation time, on r²SCAN's bands with spin–orbit coupling", "program": "The DFT code and BoltzTraP2 26.3.1", "known_error": "In our only tests with gaps over 1 eV in r²SCAN, on three oxides and TiCoSb, whose gaps reach 2.2 eV, it fell short of all 14 measured coefficients, typically by a third. Our checks add no k-points between the lines that a note describes, so a value can occasionally be off by several times what they show, above all where many bands cross near an edge, as in a supercell."}, "notes": ["Each mass is that of one parabolic band with as many holes and the same conductivity or Seebeck coefficient.", "While one sign of carrier conducts, the coefficient depends on how the relaxation time changes with energy, and not on its length. The second set of values has scattering in proportion to the density of states, which in doped crystals missed measurements by more, nearly always falling short, and sometimes had the wrong sign.", "Doping only moves the Fermi level in the static crystal's bands, which is crude at 10²¹ per cm³. Phonon drag and polarons are left out, and whether the crystal can be so doped or so heated isn't calculated.", "The remaining notes are on the crystal's structure and ground state.", "The gap in r²SCAN is typically 20 to 30% too narrow, by our tests."], "caution": "Some of these results are doubtful; see the notes after them.", "structure": {"origin_choice": 2, "cell": {"a": 7.737, "b": 10.449, "c": 19.828}, "sites": [["Sr", "16g", 0.125, 0.125, 0.2912], ["Sr", "16g", 0.125, 0.125, 0.4741], ["Mg", "8a", 0.125, 0.125, 0.125], ["Si", "16e", 0.4675, 0.125, 0.125], ["N", "16f", 0.125, 0.4979, 0.125], ["N", "32h", 0.0871, 0.3707, 0.4456]], "relaxed_in": "r²SCAN", "starting_structure": "a guess, made by putting other elements into another crystal's structure, and relaxing or resizing it with learned potentials"}, "values": {"net_doping_per_cm3": [1e+18, 1e+19, 1e+20, 1e+21], "seebeck_coefficient_microvolt_per_K": {"300 K": [681, 483, 284, 88], "600 K": [740, 542, 344, 150], "900 K": [779, 581, 383, 188]}, "seebeck_coefficient_with_scattering_by_density_of_states_microvolt_per_K": {"300 K": [679, 481, 284, 79], "600 K": [721, 522, 323, 118], "900 K": [750, 551, 352, 152]}, "seebeck_coefficient_by_axis_microvolt_per_K": {"a": {"300 K": [681, 482, 284, 82], "600 K": [732, 533, 335, 138], "900 K": [769, 570, 372, 176]}, "b": {"300 K": [692, 494, 303, 190], "600 K": [849, 651, 454, 259], "900 K": [866, 668, 469, 264]}, "c": {"300 K": [684, 486, 289, 119], "600 K": [770, 572, 374, 184], "900 K": [807, 609, 410, 213]}}, "conductivity_over_relaxation_time_1e18_per_ohm_m_s": {"300 K": [0.016, 0.16, 1.6, 14], "600 K": [0.013, 0.13, 1.3, 12], "900 K": [0.011, 0.11, 1.1, 10]}, "conductivity_over_relaxation_time_by_axis_1e18_per_ohm_m_s": {"a": {"300 K": [0.043, 0.43, 4.2, 38], "600 K": [0.035, 0.35, 3.4, 30], "900 K": [0.028, 0.28, 2.7, 25]}, "b": {"300 K": [0.0012, 0.012, 0.12, 1.2], "600 K": [0.0018, 0.018, 0.18, 2.2], "900 K": [0.0024, 0.024, 0.24, 2.7]}, "c": {"300 K": [0.0035, 0.035, 0.34, 3.2], "600 K": [0.0034, 0.034, 0.34, 3.4], "900 K": [0.0033, 0.033, 0.33, 3.2]}}, "fermi_level_below_the_valence_band_top_eV": {"300 K": [-0.15, -0.09, -0.03, 0.06], "600 K": [-0.35, -0.23, -0.1, 0.04], "900 K": [-0.56, -0.38, -0.2, 0.0]}, "conductivity_mass_in_electron_masses": {"300 K": [1.8, 1.8, 1.8, 2.0], "600 K": [2.1, 2.1, 2.1, 2.4], "900 K": [2.5, 2.5, 2.5, 2.8]}, "seebeck_mass_in_electron_masses": {"300 K": [4.3, 4.3, 4.2, 3.1], "600 K": [3.4, 3.4, 3.3, 3.0], "900 K": [3.1, 3.0, 3.0, 2.9]}, "highest_power_factor_over_relaxation_time_1e10_W_per_m_K2_s": {"300 K": 17, "600 K": 28, "900 K": 36}, "doping_at_that_power_factor_per_cm3": {"300 K": 3e+20, "600 K": 7e+20, "900 K": 1e+21}, "seebeck_coefficient_at_that_power_factor_microvolt_per_K": {"300 K": 182, "600 K": 177, "900 K": 188}, "gap_of_these_bands_eV": 2.49}, "ground_state": {"method": "r²SCAN", "program": "dft", "energy_above_hull_meV_per_atom": 0, "magnetic_order": "none"}, "notes_on_the_results": {"notes": ["The bands have a gap of 2.49 eV, against a gap of 2.49 eV without spin–orbit coupling.", "Within 0.3 eV of their top, the valence bands have maxima at a point near k = (0.47, 0, 0) (2 valleys), at a point near k = (0.5, 0, 1) (2 valleys, 0.06 eV lower) and at a point near k = (0.5, 0, 0) (2 valleys, 0.13 eV lower). Here k is in the reciprocal axes of the conventional cell. Valleys with a barrier of under 15 meV between them count as one. Where two bands cross, the interpolation can make the crossing look like a valley.", "The sums count the calculated bands' states within 1.2 eV of the band edges, with BoltzTraP2's limit on the Fermi function's argument (fd._FD_XMAX) set to 60. For the second set, our script finds the mean squared velocity at each energy in bins of 0.005 meV, on up to eight randomly shifted k-meshes.", "BoltzTraP2 interpolated the bands from 932 k-points that symmetry leaves distinct, and misses further points near the edges by about 1 meV. The crystal's lattice planes lie up to 9.9 Å apart, so each k-point near a band edge was put on a line of 16 across the zone, at right angles to those planes. As a check, the sums were repeated with lines of half as many, and with a Fourier series that is smoother from one line to the next, each time with other random shifts. That changes the given tables of Seebeck coefficients and conductivities by 2% or less, with a coefficient's size taken as at least 86 μV/K and at most 500.", "The values without an axis are for grains of all orientations side by side. It can conduct under 5% as well along b as it does at best, so the coefficient there is of little use.", "The highest power factor is sought among the dopings of 10¹⁷ to 10²¹ per cm³ that give the coefficient the carriers' own sign, and leave the Fermi level within 0.5 eV of the gap. At 900 K it is still rising at one of those limits."]}, "run_times": {"this_property": ["r²SCAN+SOC single point with band energies, 3 runs (26 atoms, 32 k-points): from 41 s (bands at 26 k-points) to 2.4 min (bands at 163 k-points) on 16 vCPUs (AMD EPYC), summing to 4.8 min.", "r²SCAN+SOC single point with band energies, 3 runs (26 atoms, 32 k-points): from 2.8 min (bands at 221 k-points) to 8.2 min (bands at 220 k-points) on 16 vCPUs (Intel Xeon), summing to 14 min.", "BoltzTraP2, band interpolation and Boltzmann transport, 3 runs (26 atoms, 19 bands): from 17 s (487 irreducible k-points) to 34 s (932 irreducible k-points) on 4 vCPUs (AMD EPYC), summing to 76 s.", "BoltzTraP2, band interpolation and search for valleys (26 atoms, 19 bands, 276 irreducible k-points): 2 s on 4 vCPUs (Intel Xeon).", "Together these used 5.2 vCPU-hours."]}}